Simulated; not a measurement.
{"film": "amorphous In–Ga–Zn oxide (In:Ga:Zn = 10:1:1)", "defect": "an oxygen vacancy", "method": "Plane-wave PAW DFT in VASP 6.6.1, with the potentials In_d, Ga_d_GW, Zn, O and H, at 450 eV, in a periodic amorphous cell of about 72 metal atoms, made self-consistent at the one k-point (¼, ¼, ¼). Each run begins with a rough one in PBEsol, which in a charged cell gives a BRMIX warning, as it starts from neutral atoms. Every run is a single point at a structure that r²SCAN relaxed in our DFT code, in a cell that a learned potential had quenched. A defect's structure is a minimum from a search about one site. It needn't be the lowest there, nor its charge the stable one. The cell has one defect for about 100 O, and a uniform background cancels any charge. Its O are matched to the perfect film's by the least movement, which also names any vacant site, and a distance from the defect is from the nearest of that site and its H. The O K edge is the absorption of X-rays by one O's 1s electron, in the dipole approximation, as the mean of three polarisations. The cell is made self-consistent, without spin, with a whole 1s electron or half of one taken from that O and from the cell, in the meta-GGA r²SCAN or LAK. With that density held, the empty levels are found at four special k-points. A line's energy is its level, plus the cost in total energy of the whole hole in the same functional, plus one constant for each method, which puts crystalline ZnO's highest peak at 537.6 eV, the median of seven published spectra, which span 1.1 eV. Lines are Gaussians, 1 eV wide at half height, and there are no vibrations or excitations of a second electron. Everything is for 528 to 548 eV. The edge is where the cross-section first reaches 0.25 Mb, the mean energy is weighted by it, and a peak is a maximum that stands out by 3% of the highest. An initial-state shift is the depth of r²SCAN's 1s level with no hole, less the mean in the perfect cell. For that, the levels of the half of the atoms that lie furthest from the defect are aligned with the perfect cell's. The O is the hydroxyl's, or at a vacancy the one within 4 Å whose level the vacancy changes most, up or down. It's compared with the O at the same site of the perfect film. A film's spectrum would be the mean over all its O. The initial-state shifts aren't corrected for the charged defect's periodic images or background. In, Ga and Zn count as bonded to O within 2.65, 2.35 and 2.5 Å, and to H within 2.45, 2.2 and 2.25, and H to O within 1.3.", "film's_making": "The film is modelled by 7 cubic, periodic and stoichiometric cells of 177 atoms, with no surface and no hydrogen of their own. A learned potential cooled each from a melt, at 30 K/ps from 1,900 to 700 K, at no pressure. Most compositions were cooled more slowly, but those like this one then tend to crystallise. 1 more of this film's cells was dropped for beginning to crystallise. r²SCAN relaxed the cells to zero pressure, though a cube keeps a shear stress of about 1 GPa, and aged them: it put a vacancy (neutral, and +2) or a proton at each O, or a hydride beside each metal atom, relaxed, undid that and relaxed again, and kept any form that was over 0.04 eV lower with no O–O or metal–metal bond. A wider search can still find lower ones. A sputtered or ALD film isn't made so, and its structure may differ.", "known_errors": "At three sites in r²SCAN with a whole hole, a 3×3×3 mesh in place of the four k-points changed the cross-section by 1% on average, and moved the edge and peaks by at most 0.1 eV, though a faint peak can come or go. No larger cell was tried, and no second code has repeated a spectrum.", "lab_check": "Six measured peaks of crystalline β-Ga₂O₃, In₂O₃ and Mg(OH)₂ were compared with our nearest ones. On the scale that we had fixed beforehand, from the highest peaks of ZnO and MgO, r²SCAN's with a whole hole were 1.0 eV off on average, or 30% of the peaks' spacing, which misses our bar of 15%. That matched different peaks of MgO, so after seeing the spectra we set the scale here on ZnO alone. On it the miss is 0.5 eV (15%) with a whole hole in either functional, which is no fresh test. Half a hole does as well on the oxides, but gives no separate first peak in the hydroxide. The heights weren't checked, and we found no measured spectrum of a film like these or of a defect.", "series": "O K edges: oxygen vacancies in amorphous In–Ga–Zn oxide (In:Ga:Zn = 10:1:1)", "cell": {"name": "cell 3, site 150", "atoms_with_no_defect": "In60 Ga6 Zn6 O105", "side_Å": 13.24, "film's_density_g/cm³": 6.57}, "charge": "+2", "metals_about_the_vacant_site_in_the_perfect_film": "In2Zn", "atoms_within_4_Å_of_the_defect_or_described_below,_by_their_numbers_in_this_cell,_xyz_in_Å": "the vacant site: 0.00 0.00 0.00; In 13: -1.66 1.32 -0.09; Zn 70: 0.27 -0.19 -2.13; O 118: 0.15 1.96 -1.13; O 82: -1.63 -0.44 -1.68; In 26: 0.34 -2.17 1.36; O 156: 2.29 0.07 -1.67; O 124: -0.02 2.35 1.61; O 153: -2.70 -0.03 1.17; O 78: 1.02 -0.89 2.90; O 163: -1.02 -3.04 -0.25; O 158: 2.61 1.44 1.43; O 110: 0.83 -2.18 -2.35; In 19: 1.53 2.96 0.31; O 74: 1.77 -2.86 0.05; In 21: 0.91 1.14 3.05; O 127: -1.37 -2.56 2.43; O 147: -1.40 0.74 3.50; O 146: -2.68 2.14 -1.81; In 34: 3.84 0.56 -0.19; In 22: -2.36 -2.50 -1.83", "about_this_form": ["The perfect film here is a lower form of the cell, to which the search for this defect led."], "O": "atom 82", "is": "the most changed O within 4 Å", "neighbours_(and_how_many_O_each_metal_has)": "Zn at 1.98 Å (5 O), In at 2.19 Å (5 O), In at 2.24 Å (6 O), In at 2.37 Å (6 O)", "from_the_defect_Å": 2.38, "in_the_perfect_film": "Zn at 2.04 Å (5 O), In at 2.08 Å (5 O), In at 2.09 Å (6 O)", "moved_from_there_Å": 0.76, "initial-state_shift_in_r²SCAN_eV": -0.11, "of_which_the_change_from_the_perfect_film_eV": 0.58, "absorption_in_the_perfect_film": {"cross-section_in_Mb_at_every_0.5_eV_from_528_eV": {"r²SCAN, whole hole": "0.00 0.00 0.01 0.03 0.07 0.15 0.28 0.47 0.63 0.67 0.61 0.57 0.62 0.64 0.63 0.67 0.76 0.77 0.71 0.69 0.72 0.72 0.70 0.64 0.59 0.55 0.53 0.50 0.40 0.33 0.31 0.30 0.27 0.27 0.28 0.27 0.27 0.33 0.39 0.41 0.43", "r²SCAN, half a hole": "0.00 0.01 0.02 0.05 0.11 0.19 0.34 0.54 0.67 0.69 0.64 0.59 0.62 0.67 0.72 0.85 0.92 0.81 0.73 0.78 0.84 0.88 0.88 0.82 0.76 0.73 0.76 0.66 0.50 0.43 0.38 0.33 0.32 0.33 0.31 0.29 0.34 0.41 0.43 0.44 0.46", "LAK, whole hole": "0.00 0.00 0.01 0.03 0.08 0.16 0.28 0.47 0.60 0.62 0.60 0.58 0.63 0.64 0.62 0.65 0.75 0.76 0.69 0.67 0.69 0.68 0.66 0.61 0.57 0.53 0.50 0.49 0.41 0.33 0.31 0.29 0.27 0.26 0.27 0.27 0.28 0.33 0.39 0.41 0.43"}, "peaks_in_eV_(and_Mb)": {"r²SCAN, whole hole": "532.4 (0.67), 536.2 (0.78), 538.2 (0.73)", "r²SCAN, half a hole": "532.4 (0.69), 535.9 (0.92), 538.7 (0.89), 541.0 (0.76)", "LAK, whole hole": "532.5 (0.62), 534.2 (0.64), 536.2 (0.77)"}, "edge_eV": {"r²SCAN, whole hole": 530.92, "r²SCAN, half a hole": 530.74, "LAK, whole hole": 530.89}, "mean_energy_eV": {"r²SCAN, whole hole": 538.24, "r²SCAN, half a hole": 538.35, "LAK, whole hole": 538.24}}, "absorption_with_the_defect": {"cross-section_in_Mb_at_every_0.5_eV_from_528_eV": {"r²SCAN, whole hole": "0.00 0.00 0.00 0.00 0.02 0.07 0.20 0.37 0.50 0.67 0.80 0.92 0.92 0.68 0.63 0.69 0.73 0.79 0.84 0.80 0.75 0.67 0.60 0.52 0.45 0.45 0.47 0.46 0.44 0.39 0.36 0.36 0.35 0.31 0.27 0.25 0.22 0.21 0.23 0.27 0.32", "r²SCAN, half a hole": "0.00 0.00 0.00 0.02 0.06 0.15 0.28 0.38 0.52 0.68 0.81 0.91 0.89 0.78 0.75 0.79 0.88 0.97 1.01 1.00 0.92 0.84 0.74 0.66 0.63 0.64 0.62 0.58 0.51 0.46 0.46 0.46 0.42 0.37 0.33 0.27 0.23 0.24 0.27 0.31 0.37", "LAK, whole hole": "0.00 0.00 0.00 0.00 0.02 0.09 0.24 0.37 0.47 0.64 0.78 0.94 0.91 0.66 0.62 0.69 0.71 0.77 0.81 0.78 0.71 0.64 0.57 0.50 0.44 0.43 0.45 0.45 0.43 0.39 0.35 0.35 0.34 0.30 0.27 0.25 0.22 0.21 0.23 0.27 0.31"}, "peaks_in_eV_(and_Mb)": {"r²SCAN, whole hole": "533.7 (0.96), 537.0 (0.84), 541.1 (0.47)", "r²SCAN, half a hole": "533.7 (0.93), 537.2 (1.02)", "LAK, whole hole": "533.7 (0.97), 537.0 (0.81)"}, "edge_eV": {"r²SCAN, whole hole": 531.13, "r²SCAN, half a hole": 530.86, "LAK, whole hole": 531.03}, "mean_energy_eV": {"r²SCAN, whole hole": 537.93, "r²SCAN, half a hole": 538.09, "LAK, whole hole": 537.91}}, "change_from_the_perfect_film_eV": {"edge": {"r²SCAN, whole hole": 0.21, "r²SCAN, half a hole": 0.13, "LAK, whole hole": 0.13}, "mean energy": {"r²SCAN, whole hole": -0.3, "r²SCAN, half a hole": -0.26, "LAK, whole hole": -0.33}}, "run_times": ["r²SCAN ground state, with core levels and field gradients, in VASP, 2 runs (176 to 177 atoms): 668 to 779 s each on 16 vCPUs (AMD EPYC, Intel Xeon).", "r²SCAN single point with a core hole, and its absorption at that density, in VASP, 2 runs (176 to 177 atoms): 2,659 to 3,124 s each on 16 vCPUs (AMD EPYC, Intel Xeon).", "r²SCAN single point with half a core hole, and its absorption at that density, in VASP, 2 runs (176 to 177 atoms): 1,999 to 3,048 s each on 16 vCPUs (Intel Xeon).", "LAK single point with a core hole, and its absorption at that density, in VASP, 2 runs (176 to 177 atoms): 1,660 to 2,403 s each on 16 vCPUs (Intel Xeon).", "LAK ground state, with core levels and field gradients, in VASP, 2 runs (176 to 177 atoms): 1,065 to 1,180 s each on 16 vCPUs (AMD EPYC)."]}